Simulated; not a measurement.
{"formula": "IrSb3", "space_group": "Im-3", "property": "the band gap in LAK, TASK, mTASK or HLE17, semilocal stand-ins for a hybrid", "method": {"name": "a meta-GGA made for gaps, starting from the crystal as relaxed in r²SCAN", "program": "VASP 6.6.1", "settings": {"functional": "LAK"}, "run_in": "LAK", "in_general": "Each meta-GGA is self-consistent on the ground state's structure and magnetic order, without spin–orbit coupling. Against measured gaps, our mean signed errors for s–p semiconductors and for insulators over 4.5 eV were: TASK +0.1 and −0.5 eV, mTASK +0.4 and +0.5, LAK −0.2 and −2.4, HLE17 −0.3 and −1.7, and r²SCAN −0.6 and −2.5. All were low for oxides with empty d shells, and TASK averaged −0.7 in oxides and fluorides. VASP gives the levels, and our own scripts find the band edges. Any check in GPAW calls Libxc through a wrapper of our own for LAK and HLE17, and makes some of its PAW files afresh."}, "structure": {"cell": {"a": 9.327}, "sites": [["Ir", "8c", 0.25, 0.25, 0.25], ["Sb", "24g", 0, 0.1534, 0.3397]], "relaxed_in": "r²SCAN", "starting_structure": "a measured one from the Crystallography Open Database"}, "values": {"band_gap_in_LAK_in_eV": 0.47, "excess_of_the_least_direct_gap_over_the_band_gap_in_LAK_in_eV": 0}, "notes_on_the_results": {"notes": ["Band gap in LAK, by VASP, on the structure that r²SCAN gave: 0.47 eV, direct, at Γ.", "Band gap in r²SCAN itself, by our DFT code in the ground state: 0.36 eV, direct, at Γ."]}, "run_times": {"this_calculation": ["VASP, LAK ground state and band-edge search (16 atoms, 4×4×4 k-mesh): 4.2 min on 16 vCPUs (AMD EPYC)."]}}